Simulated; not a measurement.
{"formula": "KTbS2", "space_group": "R-3m", "property": "point defect", "of": {"defect": "N on S's site"}, "method": {"name": "r²SCAN+rVV10 supercell at one k-point, searched from several starting structures in PBEsol, corrected for its size, and set against HSE06's band edges", "program": "VASP 6.6.1, with our DFT code for the band edges and the permittivity, and pydefect 0.10.1 for the correction", "known_error": "Twenty-four acceptors' levels were 0.26 eV from measured ones on average, and mostly too deep, and localised holes were up to 0.8 eV too deep; formation energies were 0.5 eV off for Schottky and Frenkel pairs, nearly all in halides, and a like calculation of neutral oxygen vacancies was 0.8 eV off."}, "notes": ["Charges from +3 to −1 were calculated, in a supercell of 48 atoms whose images lie 11.1 Å apart. There, at one mean-value k-point, away from Γ, VASP relaxed 21 defect structures with PBEsol, and then, with r²SCAN+rVV10, the best at each charge that the defect held. A relaxation stops, often at its first step in the second functional, once it is predicted to gain under 4 meV more in the first or 8 meV in the second, and that gain is counted. One that runs out of steps may have up to 50 meV left. The size correction (after Kumagai and Oba) uses a static permittivity of 7.0 to 13.4 by axis.", "The remaining notes are on the crystal's structure and ground state.", "Tb is calculated as trivalent, with its 4f electrons held in the core, so their moment and levels are left out. Its PAW file is pslibrary's, regenerated with an added f projector that was set by agreement with VASP.", "The gap in r²SCAN+rVV10 is usually too narrow, but the 4f levels that are left out, above all Pr's and Tb's, can really lie inside a wide gap, and make the real one narrower still."], "caution": "Some of these results are doubtful; see the notes after them.", "values": {"host_band_gap_eV": 3.2, "stable_charges": null, "transition_levels": [{"charges": "+2/+1", "above_valence_band_eV": null, "below_conduction_band_eV": null}, {"charges": "+1/0", "above_valence_band_eV": null, "below_conduction_band_eV": null}, {"charges": "0/-1", "above_valence_band_eV": 0.86, "below_conduction_band_eV": 2.33, "kind": "hole localised at the defect"}], "formation_energy_with_fermi_level_at_valence_band_top_eV": {"+3": 1.36, "+2": 0.77, "+1": null, "0": 2.22, "-1": 3.09}, "formation_energy_with_fermi_level_in_mid_gap_eV": 1.49, "growth_for_these_energies": {"favours_the_defect": "most", "chemical_potentials_from_elements_at_0_K_eV": {"N": -1.03, "S": -2.59}, "in_equilibrium_with": ["N₂ gas at 1000 K and 1 bar", "solid K₂S from the Materials Project", "solid TbN from the Materials Project"]}, "unpaired_electrons": {"+2": 1, "+1": 0, "0": 1, "-1": 0}, "capture_of_a_carrier": {"charge_before": 0, "captures": "electron", "zero_phonon_line_eV": 2.33, "relaxation_energy_eV": 0.7, "mean_phonon_energy_meV": 27, "huang_rhys_factor": 26.2, "classical_barrier_to_nonradiative_capture_eV": 0.96, "emission_peak_if_radiative_eV": 1.63, "emission_width_at_300_K_eV": 0.47}}, "structure": {"cell": {"a": 4.037, "c": 21.801}, "sites": [["K", "3a", 0, 0, 0], ["Tb", "3b", 0, 0, 0.5], ["S", "6c", 0, 0, 0.2351]], "relaxed_in": "r²SCAN+rVV10", "starting_structure": "a measured one from the Crystallography Open Database"}, "ground_state": {"method": "r²SCAN+rVV10", "program": "our DFT code", "energy_above_hull_meV_per_atom": 0, "magnetic_order_without_4f_moments": "none"}, "notes_on_the_results": {"notes": ["Aligned by the mean electrostatic potential, HSE06's valence-band top lies 0.36 eV below r²SCAN+rVV10's, and its conduction-band bottom 0.22 eV above r²SCAN+rVV10's, whose gap is 2.62 eV with the supercell's settings. The 4f electrons of Tb are held in the core, so any band edge, level or trapping that they would bring is left out. Unless it is said below, a deep level stays put while those edges move, so its depth changes by that edge's shift.", "At the level (0/−1) the hole is localised on a single N (one with 3 Tb neighbours). Its energy is taken from the orbital that it empties, in the distorted cell with that orbital filled, since r²SCAN would spread it out, and moves with the valence-band top from r²SCAN to HSE06.", "At a charge of −1, it has 3 Tb at 2.23 Å, where S had 3 Tb at 2.77 Å and 3 K at 3.17 Å (of which 3 K are now 3.54 Å away), and lies 0.6 Å off the site. At a charge of +2, with one unpaired electron and 66% of the atoms' spin on one N, it has 1 S at 1.71 Å and 2 Tb at 2.30 Å, where S had 3 Tb at 2.77 Å and 3 K at 3.17 Å (of which 3 K are now 3.80 to 4.89 Å away and 1 Tb is now 3.74 Å away), and lies 1.9 Å off the site. At a charge of 0 the defect has the localised hole. 55% of its orbital is on one N, with 24% in all on three Tb nearby. The N's 3 bonds to Tb, of 2.23 Å, lengthen by 0.14 Å.", "At a charge of 0 the defect can capture an electron from the conduction-band bottom, which frees 2.33 eV. The atoms then move, by 2.9 amu^½ Å in mass-weighted distance, and give 0.70 eV to phonons, so the emission peaks at 1.63 eV. Of that relaxation, 0.23 eV is the correction for the cell's size, mostly for the ions' polarisation beyond it. The motion and its forces are only those within the cell. By the forces that set off that motion, the phonons' mean energy is 27 meV, and so the Huang–Rhys factor is 26. That makes the band 0.32 eV wide at half its height in the cold, and 0.47 eV at 300 K. The two states' parabolas cross 0.96 eV up, which is the classical barrier to capture without light. Any error in HSE06's gap passes into these energies. Stiff modes rule the phonons' mean energy, so the Huang–Rhys factor is a lower bound. In our tests in GaN, this method's emission peaks were 0.15 to 0.9 eV too low.", "The closed shell at a charge of +1 came out unstable beside a stable open one, from whose structure it wasn't started. So a lower form or spin of it may have been missed, and its energy and levels aren't settled.", "These numbers aren't settled, and are only for information. The charges that came out stable are +2, 0 and −1. With the Fermi level at the valence-band top, the formation energy came out at 1.72 eV at a charge of +1. Counted from the valence-band top, the runs put the level (+2/0) at 0.73 eV.", "N₂ is taken as no richer than at 1000 K and 1 bar, and all else is at 0 K. With the Fermi level less than 0.11 eV below the conduction-band bottom its energy is below zero, so it would form until it had pushed the Fermi level back.", "Its structure at a charge of +1 isn't described here, and may differ by bonds that are broken or made. Only the nearest neighbours are listed, so longer bonds may be left out. HSE06 often makes so wide a gap too narrow, by a few tenths of an eV or, in the widest, by over 2 eV, so levels may lie further from one edge or both than is given, and one just inside the true gap may be missed. The edges' error also passes into the formation energies of charged states, and of those with a shallow or localised carrier."]}, "run_times": {"this_property": ["Our DFT code, r²SCAN single point, 2 runs (4 atoms): 6 s (108 k-points) and 8 s (400 k-points) on 4 vCPUs (AMD EPYC).", "Our DFT code, r²SCAN single point with band energies, 3 runs (4 atoms): from 5 s (108 k-points, bands at 8 k-points) to 7 s (196 k-points, bands at 4 k-points) on 4 vCPUs (AMD EPYC), summing to 19 s.", "Our DFT code, HSE06 single point (4 atoms, 108 k-points): 12 s on 16 vCPUs (AMD EPYC).", "Our DFT code, r²SCAN DFPT Γ-point phonons, permittivity and Born charges with their ground state (4 atoms, 108 k-points, 256-point k-mesh for the field's response in a reduced basis, 400-point k-mesh for the sum of the electric susceptibility): 2.7 min on 4 vCPUs (AMD EPYC).", "pydefect, finite-size charge corrections, 30 runs: 2 to 3 s each on 4 vCPUs, summing to 68 s.", "Its runs, timed or not, include those on the perfect crystal, and any on an element, but not those behind its hull of competing phases."]}}